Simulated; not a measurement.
{"formula": "Hf3Fe8In", "space_group": "R3m", "property": "Bader charges", "method": {"name": "r²SCAN, with Bader's analysis of the density", "program": "our DFT code", "known_error": "In our tests on over 100 crystals, our DFT code's and VASP's mean charges of an element differed by 0.01 e in the median, and by about 0.3 e at most, in perchlorates, where our DFT code's match a calculation with all the electrons."}, "notes": ["Sites are numbered by element in the order of the structure's list, and are given only where an element's atoms differ by 0.05 e or more.", "A Bader charge is not an oxidation state: in a salt it's usually smaller, and in an alloy it also counts how the atoms share the space.", "Our own script averages the atoms' charges, and gives any maximum of the density on a bond between two like atoms of a non-metal or metalloid to those atoms.", "Electrons between the atoms, as in an electride, count as an atom's unless the density has a maximum there.", "The values leave out spin–orbit coupling.", "The remaining notes are on the crystal's structure and ground state.", "r²SCAN puts the magnetic metals Cr, Fe and Co too low in energy beside many of their compounds, so one that has been made can seem unstable, most of all where that element is among its competing phases.", "r²SCAN can give a metal moments that are too large, or that the real one lacks, and can choose the wrong order."], "values": {"mean_charges_e": {"Hf": 1.35, "Fe": -0.51, "In": -0.01}, "charges_of_unlike_sites_e": {"Fe1": -0.4, "Fe2": -0.59, "Fe3": -0.55, "Fe4": -0.47}, "mean_basin_volumes_Å3": {"Hf": 14.3, "Fe": 14.0, "In": 18.0}}, "structure": {"cell": {"a": 4.965, "c": 24.339}, "sites": [["Hf", "3a", 0, 0, 0], ["Hf", "3a", 0, 0, 0.1259], ["Hf", "3a", 0, 0, 0.5025], ["Fe", "3a", 0, 0, 0.3136], ["Fe", "3a", 0, 0, 0.8132], ["Fe", "9b", 0.1656, 0.8344, 0.3975], ["Fe", "9b", 0.1676, 0.8324, 0.8959], ["In", "3a", 0, 0, 0.627]], "relaxed_in": "r²SCAN", "starting_structure": "a guess, made by putting other elements into a known structure and scaling its cell"}, "ground_state": {"method": "r²SCAN", "program": "our DFT code", "energy_above_hull_meV_per_atom": 12, "magnetic_order": "ferrimagnetic"}, "run_times": {"this_property": ["Our DFT code, r²SCAN single point with Bader charges (12 atoms, 512 k-points, spin-polarised): 93 s on 16 vCPUs (AMD EPYC)."]}}